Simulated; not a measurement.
{"formula": "LaMgGa4", "space_group": "P6/mmm", "property": "electric field gradients and quadrupole couplings", "method": {"name": "r²SCAN", "program": "dft", "known_error": "In our tests on 74 crystals, 83 quadrupole couplings of various elements lay typically 10% from the measured ones, and within 25% four times in five, though small ones can be far off."}, "notes": ["The gradients are for atoms at rest. Vzz is the tensor's principal value of largest size. A coupling is the size of eQVzz/h, for the isotope's tabulated quadrupole moment Q (Stone, IAEA, INDC(NDS)-0833, 2021)."], "caution": "Some of these results are doubtful; see the notes after them.", "structure": {"cell": {"a": 4.514, "c": 6.942}, "sites": [["La", "1a", 0, 0, 0], ["Mg", "1b", 0, 0, 0.5], ["Ga", "4h", "1/3", "2/3", 0.2962]], "relaxed_in": "r²SCAN", "starting_structure": "a calculated one from the Open Quantum Materials Database"}, "values": {"sites": {"La": {"Vzz_1e21_V_per_m2": -2.36, "asymmetry": 0.0, "isotope": "139La", "quadrupole_coupling_size_MHz": 11.8, "highest_NQR_line_MHz": 2.52}, "Mg": {"Vzz_1e21_V_per_m2": -0.47, "asymmetry": 0.0, "isotope": "25Mg", "quadrupole_coupling_size_MHz": 2.26, "highest_NQR_line_MHz": 0.677}, "Ga": {"Vzz_1e21_V_per_m2": 2.19, "asymmetry": 0.0, "Vzz_axis": "along c (towards a neighbouring Ga)", "isotope": "69Ga", "quadrupole_coupling_size_MHz": 9.06, "highest_NQR_line_MHz": 4.53}}}, "ground_state": {"method": "r²SCAN", "program": "dft", "energy_above_hull_meV_per_atom": 17, "magnetic_order": "none"}, "notes_on_the_results": {"notes": ["By Löwdin's projections, Ga's p orbital along the axis of Vzz holds 0.74 electrons, and the two across it 0.79 each on average. These counts move charge from anions to cations, so they compare only between sites with like neighbours, and to about 0.03 electron. In our tests an imbalance of under 0.2 electron followed the gradient poorly.", "At La and Mg, a coarser mesh of k-points may change the gradient by up to a quarter, or by 0.04 × 10²¹ V/m² where it is small."]}, "run_times": {"this_property": ["r²SCAN single point with electric field gradients, 2 runs (6 atoms): 13 s (1,764 k-points) and 24 s (3,888 k-points) on 4 vCPUs (AMD EPYC).", "r²SCAN single point (6 atoms, 847 k-points): 15 s on 4 vCPUs (AMD EPYC).", "Together these used 3.5 vCPU-minutes."]}}